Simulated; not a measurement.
{"formula": "SiS2", "space_group": "P2_1/c", "property": "point defect", "of": {"defect": "interstitial S"}, "method": {"name": "HSE06 supercell at one k-point, with the atoms held where r²SCAN left them after a search in PBEsol, and corrected for its size", "program": "VASP 6.6.1, with our DFT code for the band gap and the permittivities, and pydefect 0.10.1 for the correction"}, "notes": ["Charges from +2 to −2 were calculated, in a supercell of 72 atoms whose images lie 10.5 Å apart. There, at one mean-value k-point, away from Γ, VASP relaxed 19 defect structures with PBEsol, and then, with r²SCAN, the best at each charge that the defect held. A relaxation stops, often at its first step in the second functional, once it is predicted to gain under 4 meV more in the first or 8 meV in the second, and that gain is counted. One that runs out of steps may have up to 50 meV left. The size correction (after Kumagai and Oba) uses a static permittivity of 5.5 to 6.4 by axis.", "VASP then ran HSE06 on six of the defect's structures and on the perfect cell, with the atoms held. Those are the states that were stable in r²SCAN or might become so, and the hybrid hasn't tested any other charge. The valence-band top is the perfect cell's highest level, moved by r²SCAN's step from its k-point to the true top, and the gap of 3.9 eV is HSE06's by our DFT code.", "Each charge's spin was chosen at a k-point that splits degenerate levels, and in PBEsol unless another came close there, so a higher one may be the true one. Only its likeliest places were calculated, so a lower one may have been missed. Only the nearest neighbours are listed, so longer bonds may be left out.", "The remaining notes are on the crystal's structure and ground state.", "The gap in r²SCAN is typically 20 to 30% too narrow, by our tests."], "caution": "Some of these results are doubtful; see the notes after them.", "structure": {"cell": {"a": 7.39, "b": 7.52, "c": 15.081, "beta": 101.89}, "sites": [["Si", "4e", 0.0591, 0.1406, 0.3365], ["Si", "4e", 0.1966, 0.1294, 0.6645], ["Si", "4e", 0.3653, 0.1295, 0.0009], ["S", "4e", 0.0863, 0.611, 0.9036], ["S", "4e", 0.0894, 0.1276, 0.921], ["S", "4e", 0.2242, 0.6228, 0.2308], ["S", "4e", 0.2554, 0.1409, 0.2495], ["S", "4e", 0.4054, 0.1372, 0.5843], ["S", "4e", 0.4143, 0.6184, 0.5713]], "relaxed_in": "r²SCAN", "starting_structure": "a calculated one from the Materials Project"}, "values": {"host_band_gap_eV": 3.86, "stable_charges": [1, 0, -2], "transition_levels": [{"charges": "+1/0", "above_valence_band_eV": 0.52, "below_conduction_band_eV": 3.34}, {"charges": "0/-2", "above_valence_band_eV": 3.48, "below_conduction_band_eV": 0.38}]}, "ground_state": {"method": "r²SCAN", "program": "our DFT code", "energy_above_hull_meV_per_atom": 18, "magnetic_order": "none"}, "notes_on_the_results": {"notes": ["As the Fermi level rises through the gap, the defect's charge goes from +1 to 0, then −2. (+1/0) lies 0.52 eV above the valence-band top and 3.34 eV below the conduction-band bottom. (0/−2) lies 3.48 eV above the valence-band top and 0.38 eV below the conduction-band bottom. It takes more than one electron at once (negative U), and there the charge −1 lies 0.67 eV higher.", "Counting from the valence-band top, the study from r²SCAN's energies, in the same gap, has (+1/0) at 0.67 eV; (0/−2) at 3.48 eV.", "At a charge of −2, it has 2 Si at 2.09 to 2.16 Å, and 2 S atoms have moved 1.0 to 1.2 Å away from it. At a charge of 0, it has 1 S at 2.04 Å and 1 Si at 2.10 Å, and one S atom has moved 1.0 Å away from it. At a charge of +1, with one unpaired electron and 74% of the atoms' spin on two S, it has 1 S at 1.98 Å and 1 Si at 2.18 Å, and one S atom has moved 1.1 Å away from it.", "HSE06 often makes so wide a gap too narrow, by a few tenths of an eV or, in the widest, by over 2 eV, so levels may lie further from one edge or both than is given, and one just inside the true gap may be missed.", "The remaining notes are on the crystal's structure and ground state.", "The crystal lies 18 meV per atom above another structure of this formula, one built by analogy with a form of GeS₂, in space group P2_1/c too, whose strongest bonds, judged by their lengths, form layers.", "Another structure of this formula, a measured one (COD 1010272) in space group Ibam, whose strongest bonds, judged by their lengths, form chains, lies 16 meV per atom below the crystal."], "on_the_method": {"known_error": "This sort of defect wasn't checked systematically, but donors' levels deeper than 0.1 eV were 0.3 eV from measured ones on average, and anion vacancies' 0.5 eV."}}, "run_times": {"this_property": ["Our DFT code, r²SCAN single point (36 atoms, 12 k-points): 10 s on 4 vCPUs (AMD EPYC).", "Our DFT code, HSE06 single point with band energies (36 atoms, 9 k-points, bands at 1 k-point): 1.7 min on 32 vCPUs (AMD EPYC).", "Our DFT code, r²SCAN single point with band energies (36 atoms, 24 k-points, bands at 4 k-points): 14 s on 16 vCPUs (AMD EPYC).", "Our DFT code, r²SCAN DFPT Γ-point phonons, permittivity and Born charges with their ground state (36 atoms, 12 k-points, further k-points of its own for the field's response): 2.0 min on 16 vCPUs (AMD EPYC).", "pydefect, finite-size charge corrections, 29 runs: 2 to 3 s each on 4 vCPUs (AMD EPYC), summing to 73 s.", "Its runs, timed or not, include those on the perfect crystal, and the semilocal search for the defect's structures."]}}